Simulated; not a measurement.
{"formula": "NaCdAs", "space_group": "Pnma", "property": "point defect", "of": {"defect": "interstitial H"}, "method": {"name": "HSE06 supercell at one k-point, with the atoms held where r²SCAN left them after a search in PBEsol, and corrected for its size", "program": "VASP 6.6.1, with our DFT code for the band gap and the permittivities, and pydefect 0.10.1 for the correction", "known_error": "Hydrogen's levels were 0.09 eV from measured ones on average in eight semiconductors; those tests had no host whose gap r²SCAN closes."}, "notes": ["A shallow level's depth isn't the hybrid's own, since the model takes its mass and permittivity from the study in r²SCAN."], "caution": "Some of these results are doubtful; see the notes after them.", "values": {"host_band_gap_eV": 0.23, "stable_charges": [1, 0], "transition_levels": [{"charges": "+1/0", "above_valence_band_eV": 0.23, "below_conduction_band_eV": 0.0, "kind": "shallow donor"}]}, "structure": {"cell": {"a": 7.549, "b": 4.461, "c": 8.071}, "sites": [["Na", "4c", 0.018, 0.25, 0.1741], ["Cd", "4c", 0.1507, 0.25, 0.5749], ["As", "4c", 0.2782, 0.25, 0.8912]], "relaxed_in": "r²SCAN", "starting_structure": "a measured one from the Crystallography Open Database"}, "ground_state": {"method": "r²SCAN", "program": "our DFT code", "energy_above_hull_meV_per_atom": 0, "magnetic_order": "none"}, "notes_on_the_results": {"notes": ["Charges from +1 to −1 were calculated, in a supercell of 48 atoms whose images lie 11.1 Å apart. There, at one mean-value k-point, away from Γ, VASP relaxed ten defect structures with PBEsol, and then, with r²SCAN, the best at each charge that the defect held. A relaxation stops, often at its first step in the second functional, once it is predicted to gain under 4 meV more in the first or 8 meV in the second, and that gain is counted. One that runs out of steps may have up to 50 meV left. The size correction (after Kumagai and Oba) uses a static permittivity of 22, from our DFT code's perturbation theory with r²SCAN. That functional gives this crystal a direct gap of only 0.09 eV, so the permittivity is a rough one, from a coarse k-mesh that avoids the points of high symmetry.", "VASP then ran HSE06 on two of the defect's structures and on the perfect cell, with the atoms held. Those are the states that were stable in r²SCAN or might become so, and the hybrid hasn't tested any other charge. The valence-band top is the perfect cell's highest level, moved by r²SCAN's step from its k-point to the true top, and the gap of 0.2 eV is HSE06's by our DFT code.", "As the Fermi level rises through the gap, the defect's charge goes from +1 to 0. (+1/0) is shallow: no deeper state of its electron was found, and a hydrogen-like model with a calculated band mass of 0.056 free-electron masses binds it by under 0.01 eV. No negative state was found to be stable in the gap.", "Counting from the valence-band top, the study from r²SCAN's energies, in the same gap, has (+1/0) shallow, under 0.01 eV from the conduction-band bottom by a hydrogen-like model.", "At a charge of +1, it has 1 As at 1.55 Å.", "Only its likeliest places were calculated, so a lower one may have been missed. With so narrow a gap in r²SCAN the bands are far from parabolic, so the band mass is rough, and so is a shallow level's depth. Only the nearest neighbours are listed, so longer bonds may be left out.", "The remaining notes are on the crystal's structure and ground state.", "Learned potentials relaxed some other structures of this formula and put them higher, and DFT didn't calculate them, so one may still be lower.", "In r²SCAN, a gap as narrow as this crystal's is often half the real one, or less."]}, "run_times": {"this_property": ["Our DFT code, r²SCAN single point (12 atoms, 45 k-points): 13 s on 4 vCPUs (AMD EPYC).", "Our DFT code, HSE06 single point (12 atoms, 54 k-points): 41 s on 16 vCPUs (AMD EPYC).", "Our DFT code, HSE06 single point with band energies, 2 runs (12 atoms, 54 k-points, bands at 4 k-points): 80 to 98 s each on 16 vCPUs (AMD EPYC).", "Our DFT code, r²SCAN single point with band energies (12 atoms, 72 k-points, bands at 4 k-points): 19 s on 4 vCPUs (Intel Xeon).", "Our DFT code, r²SCAN DFPT permittivity and Born charges with their ground state (12 atoms, 45 k-points): 3.4 min on 16 vCPUs (AMD EPYC).", "Our DFT code, r²SCAN DFPT Γ-point phonons with their ground state (12 atoms, 45 k-points): 11 min on 16 vCPUs (AMD EPYC).", "pydefect, finite-size charge corrections, 11 runs: 2 to 3 s each on 4 vCPUs, summing to 26 s.", "Its runs, timed or not, include those on the perfect crystal, and the semilocal search for the defect's structures."]}}